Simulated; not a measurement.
{"formula": "Pu2HBr3", "space_group": "C2/m", "property": "electric field gradients and quadrupole couplings", "method": {"name": "r²SCAN+U (U = 1 eV on Pu)", "program": "dft", "known_error": "In our tests on 74 crystals, none a known magnet or with a U, 83 quadrupole couplings lay typically 10% from the measured ones, but small ones can be far off, and in four salts with nearly degenerate d orbitals Fe's Mössbauer splittings were mostly 1.6 to 3 times too large."}, "notes": ["The gradients are for atoms at rest. Vzz is the tensor's principal value of largest size. A coupling is the size of eQVzz/h, for the isotope's tabulated quadrupole moment Q (Stone, IAEA, INDC(NDS)-0833, 2021). A site's number counts its element's sites in the structure's order.", "Spin–orbit coupling is left out, which can move the gradients at and beside Pu. In our tests it moved some heavy elements' by next to nothing, and Bi's in Bi₂Se₃ by over half.", "The gradients are those of the magnetic state, whose order, uneven filling of the orbitals or slight distortion can give a site a gradient or an asymmetry that the structure's symmetry forbids. Where it makes a site's atoms differ, the largest is given. An NQR line leaves out the hyperfine field of that order, which would split it.", "Our tests had no ²H.", "The remaining notes are on the crystal's structure and ground state.", "The ground state's moments on plutonium are the spins alone, without the orbital moments that spin–orbit coupling brings. The real moments on plutonium, and their order, may be quite different, and in many such metals they vanish.", "r²SCAN+U can choose the wrong magnetic order, or give one to a crystal that really has none."], "caution": "Some of these results are doubtful; see the notes after them.", "structure": {"cell": {"a": 16.382, "b": 4.202, "c": 11.007, "beta": 116.63}, "sites": [["Pu", "4i", 0.0893, 0, 0.4503], ["Pu", "4i", 0.3622, 0, 0.2003], ["H", "4i", 0.0775, 0, 0.6634], ["Br", "4i", 0.1558, 0, 0.0061], ["Br", "4i", 0.2702, 0, 0.3806], ["Br", "4i", 0.4468, 0, 0.7636]], "relaxed_in": "r²SCAN+U (U = 1 eV on Pu)", "starting_structure": "a calculated one from the Alexandria database"}, "values": {"sites": {"Pu1": {"Vzz_1e21_V_per_m2": null}, "Pu2": {"Vzz_1e21_V_per_m2": null}, "H": {"Vzz_1e21_V_per_m2": 0.03}, "Br1": {"Vzz_1e21_V_per_m2": -4.93, "asymmetry": 0.7, "Vzz_axis": "at 74° to its shortest bond (to Pu)", "isotope": "79Br", "quadrupole_coupling_size_MHz": 36.8, "highest_NQR_line_MHz": 19.9}, "Br2": {"Vzz_1e21_V_per_m2": 6.29, "asymmetry": 0.54, "Vzz_axis": "along a", "isotope": "79Br", "quadrupole_coupling_size_MHz": 46.9, "highest_NQR_line_MHz": 24.6}, "Br3": {"Vzz_1e21_V_per_m2": -2.46, "asymmetry": 0.94, "Vzz_axis": "at 28° to its shortest bond (to Pu)", "isotope": "79Br", "quadrupole_coupling_size_MHz": 18.4, "highest_NQR_line_MHz": 10.5}}}, "ground_state": {"method": "r²SCAN+U", "program": "dft", "energy_above_hull_meV_per_atom": 1, "magnetic_order": "ferromagnetic", "kind_of_order_is_decided_in_this_method": false}, "notes_on_the_results": {"notes": ["In 10²¹ V/m², Vzz comes out as −17.2 (asymmetry 0.78) at Pu1 and −13.3 (asymmetry 0.73) at Pu2. That isn't given as a value, since the f shell may be partly filled, and this calculation can't be relied on for which of its orbitals are filled.", "By Löwdin's projections, Br1's p orbital along the axis of Vzz holds 1.80 electrons, and the two across it 1.75 each on average; Br2's p orbital along the axis of Vzz holds 1.72 electrons, and the two across it 1.77 each on average; Br3's p orbital along the axis of Vzz holds 1.76 electrons, and the two across it 1.75 each on average. These counts move charge from anions to cations, so they compare only between sites with like neighbours, and to about 0.03 electron. In our tests an imbalance of under 0.2 electron followed the gradient poorly.", "At H, a coarser mesh of k-points may change the gradient by up to a quarter, or by 0.04 × 10²¹ V/m² where it is small.", "At H the asymmetry comes out as 0.64, and 2H's coupling and highest NQR line as 0.0022 and 0.002 MHz. Only Vzz is given as a value, and it shows only that the gradient is near zero, since in a metal so small a one may be mostly the k-mesh's noise.", "Where the asymmetry is near 1, Vzz's sign and axis say little.", "The remaining notes are on the crystal's structure and ground state.", "The lowest calculated mixture of competing phases rests on the fitted energy of Pu, with which that metal's compounds can be off by 1 eV for each of its atoms. Alloys and other metal-rich compounds of Pu are left out in r²SCAN+U, and one of them might lower the mixture.", "The magnetic order is undecided, since the lowest states are too close to rank with confidence.", "The gap depends on the order: in r²SCAN+U and on the same k-points, another state, with a net moment of 6.0 μB per formula unit, has a gap of 0.21 eV.", "An order of the f orbitals shifts atoms by up to 0.02 Å, which is averaged out in the structure that is given.", "The electrons with a U may settle in several states, and this is the lowest that a search found in this cell.", "The crystal comes out as a metal with its U, which suits insulators: a U favours moments, and an order of charges or orbitals that would open a gap can be missed."]}, "run_times": {"this_property": ["r²SCAN+U single point with electric field gradients, 2 runs (12 atoms, spin-polarised): 6.8 min (288 k-points) and 9.5 min (540 k-points) on 16 vCPUs (Intel Xeon).", "r²SCAN+U single point (12 atoms, 288 k-points, spin-polarised): 4.5 min on 16 vCPUs (Intel Xeon).", "Together these used 5.5 vCPU-hours."]}}